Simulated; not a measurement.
{"formula": "Ba2LaIr", "space_group": "R3m", "property": "electric field gradients and quadrupole couplings", "method": {"name": "r²SCAN", "program": "dft", "known_error": "These runs use the DFT code's usual PAW data, as the ground state did."}, "notes": ["The gradients are for atoms at rest. Vzz is the tensor's principal value of largest size. A coupling is the size of eQVzz/h, for the isotope's tabulated quadrupole moment Q (Stone, IAEA, INDC(NDS)-0833, 2021). A site's number counts its element's sites in the structure's order.", "Spin–orbit coupling is left out, which can move the gradients at and beside Ir. In our tests it moved some heavy elements' by next to nothing, and Bi's in Bi₂Se₃ by over half.", "The gradients are those of the magnetic state, whose order, uneven filling of the orbitals or slight distortion can give a site a gradient or an asymmetry that the structure's symmetry forbids. Where it makes a site's atoms differ, the largest is given. An NQR line leaves out the hyperfine field of that order, which would split it.", "The remaining notes are on the crystal's structure and ground state.", "r²SCAN can give a metal moments that are too large, or that the real one lacks, and can choose the wrong order."], "caution": "Some of these results are doubtful; see the notes after them.", "structure": {"cell": {"a": 4.389, "c": 32.425}, "sites": [["Ba", "3a", 0, 0, 0], ["Ba", "3a", 0, 0, 0.2103], ["La", "3a", 0, 0, 0.4298], ["Ir", "3a", 0, 0, 0.7244]], "relaxed_in": "r²SCAN", "starting_structure": "a calculated one from the Alexandria database"}, "values": {"sites": {"Ba1": {"Vzz_1e21_V_per_m2": -0.73, "asymmetry": 0.0, "isotope": "137Ba", "quadrupole_coupling_size_MHz": 4.14, "highest_NQR_line_MHz": 2.07}, "Ba2": {"Vzz_1e21_V_per_m2": 2.91, "asymmetry": 0.0, "isotope": "137Ba", "quadrupole_coupling_size_MHz": 16.6, "highest_NQR_line_MHz": 8.29}, "La": {"Vzz_1e21_V_per_m2": 4.01, "asymmetry": 0.0, "isotope": "139La", "quadrupole_coupling_size_MHz": 20.0, "highest_NQR_line_MHz": 4.28}, "Ir": {"Vzz_1e21_V_per_m2": -8.51, "asymmetry": 0.0, "Vzz_axis": "along c", "isotope": "191Ir", "quadrupole_coupling_size_MHz": 168, "highest_NQR_line_MHz": 83.9}}}, "ground_state": {"method": "r²SCAN", "program": "dft", "energy_above_hull_meV_per_atom": null, "magnetic_order": "ferromagnetic", "kind_of_order_is_decided_in_this_method": false}, "notes_on_the_results": {"notes": ["The gradient at Ir is less sure than the known error says.", "At Ba1, Ba2 and La, a coarser mesh of k-points may change the gradient by up to a quarter, or by 0.04 × 10²¹ V/m² where it is small.", "The remaining notes are on the crystal's structure and ground state.", "We don't give the energy above the hull, which is in doubt."]}, "run_times": {"this_property": ["r²SCAN single point with electric field gradients (4 atoms, 6,272 k-points, spin-polarised): 5.5 min on 16 vCPUs (Intel Xeon).", "r²SCAN single point with electric field gradients on a coarser k-mesh as a check (4 atoms, 2,700 k-points, spin-polarised): 12 min on 4 vCPUs (Intel Xeon).", "Together these used 2.3 vCPU-hours."]}}